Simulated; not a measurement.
{"formula": "C6H5FN2O2", "space_group": "P2_1/c", "property": "refractive index and optical absorption", "method": {"name": "r²SCAN+rVV10 by independent particles, moved to HSE06's gap, without excitons, local fields, phonons or spin–orbit coupling", "program": "dft", "known_error": "In our tests on three crystals of molecules or rare-gas atoms the refractive index was 6 to 9% too high, partly because their relaxed cells are denser than the measured ones."}, "notes": ["Local fields, which are strong in a molecule or a molecular ion, would lower the index most along its bonds, and can halve the birefringence, though they hardly changed a carbonate's.", "The onsets rest on HSE06's gap, which is too narrow in such crystals, and leave out excitons, which lower a real edge and so take back much of that error, or reverse it. In our two tests, that gap lay 0.3 and 0.4 eV above the measured edge of absorption.", "The remaining notes are on the crystal's structure and ground state.", "In a crystal of molecules, the gap in r²SCAN+rVV10 was typically 35 to 45% narrower than by G₀W₀ in our tests."], "structure": {"cell": {"a": 5.522, "b": 15.287, "c": 6.991, "beta": 94.53}, "sites": [["C", "4e", 0.0191, 0.1825, 0.3194], ["C", "4e", 0.0319, 0.1626, 0.8206], ["C", "4e", 0.1438, 0.2417, 0.8707], ["C", "4e", 0.1986, 0.6599, 0.7796], ["C", "4e", 0.2127, 0.6898, 0.2728], ["C", "4e", 0.3242, 0.5767, 0.8469], ["H", "4e", 0.0989, 0.1191, 0.3511], ["H", "4e", 0.2233, 0.5432, 0.9534], ["H", "4e", 0.3217, 0.243, 0.9483], ["H", "4e", 0.3185, 0.6317, 0.3109], ["H", "4e", 0.348, 0.5317, 0.7283], ["O", "4e", 0.0859, 0.0135, 0.8065], ["O", "4e", 0.3371, 0.0885, 0.9946], ["N", "4e", 0.1608, 0.0831, 0.8774], ["N", "4e", 0.3184, 0.734, 0.8215], ["F", "4e", 0.4469, 0.0966, 0.5661]], "relaxed_in": "r²SCAN+rVV10", "starting_structure": "a measured one from the Crystallography Open Database"}, "values": {"refractive_index_at_long_wavelengths": 1.82, "electronic_permittivity": 3.3, "refractive_index_at_589_nm": 1.88, "refractive_index_at_589_nm_by_polarisation": {"at 30° from c": 1.52, "along b": 2.03, "at 35° from a": 2.04}, "birefringence_at_long_wavelengths": 0.452, "birefringence_at_589_nm": 0.518, "abbe_number": 16, "onset_of_direct_absorption_at_1_per_μm_eV": 3.59, "onset_above_band_gap_eV": 0.06, "onset_of_direct_absorption_at_10_per_μm_eV": 3.8, "direct_absorption_at_589_nm_per_μm": 0, "efficiency_of_an_ideal_solar_cell_0.5_μm_thick_by_direct_absorption_percent": 0.9}, "ground_state": {"method": "r²SCAN+rVV10", "program": "dft", "energy_above_hull_meV_per_atom": 478, "magnetic_order": "none"}, "notes_on_the_results": {"notes": ["Every transition is moved up by 0.82 eV, which makes the least direct gap 3.53 eV, as in HSE06. That is also its band gap.", "The transition across r²SCAN+rVV10's least direct gap, at Γ, is forbidden or nearly so: its Kane energy 2|p|²/m is under 0.01 eV. The first transition at that point whose mean Kane energy is 1 eV or more lies 0.29 eV higher.", "Some polarisation reaches 1 per μm at 3.56 eV, and at 3.76 eV all of them do, a spread of 0.19 eV. The first polarisation lies at 34° from a and the last along b, 90° apart.", "Up to 11 eV, the mean ε₂, smoothed by 0.1 eV, has 5 peaks, of which the lowest in energy and the most prominent are 2.5 at 4.0 eV, 4.2 at 5.5 eV, 3.0 at 6.2 eV and 3.1 at 6.8 eV.", "The remaining notes are on the crystal's structure and ground state.", "Its volume ends 6% smaller than in the measured structure from which it began. The calculation leaves out thermal and zero-point expansion."]}, "run_times": {"this_property": ["HSE06 single point with band energies (64 atoms, 16 k-points, bands at 4 k-points): 37 s on 32 vCPUs (Intel Xeon).", "r²SCAN+rVV10 single point with independent-particle optics (64 atoms, 30 k-points, 264 bands, k·p interpolation between the k-points): 24 s on 16 vCPUs (AMD EPYC).", "r²SCAN+rVV10 single point with independent-particle optics (64 atoms, 30 k-points, 1 k-point for the optics, 88 empty bands): 42 s on 16 vCPUs (Intel Xeon).", "Together these used 37 vCPU-minutes."]}}